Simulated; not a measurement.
{"formula": "Ca3SiO", "space_group": "Imma", "property": "point defect", "of": {"defect": "V on Ca's site", "site": ["Ca", "8g", 0.25, 0.5184, 0.25]}, "method": {"name": "r²SCAN supercell at one k-point, searched from several starting structures in PBEsol, corrected for its size, and set against HSE06's band edges", "program": "VASP 6.6.1, with our DFT code for the band edges and the permittivity, and pydefect 0.10.1 for the correction", "known_error": "Twenty-nine levels of Ti to Cu, nearly all in tetrahedral semiconductors, were 0.2 eV from measured ones on average, but both in gaps of over 3.5 eV were 0.8 too high; formation energies were 0.5 eV off for Schottky and Frenkel pairs, nearly all in halides, and a like calculation of neutral oxygen vacancies was 0.8 eV off."}, "notes": ["Where V has a partly filled d or f shell, its levels are less sure, since r²SCAN misplaces such a shell.", "O₂ is taken as no richer than at 1000 K and 1 bar, and all else is at 0 K.", "The remaining notes are on the crystal's structure and ground state.", "A measured crystal that otherwise matches it is reported with a distortion to a lower symmetry, which the calculated one lacks."], "caution": "Some of these results are doubtful; see the notes after them.", "structure": {"cell": {"a": 6.636, "b": 9.387, "c": 6.659}, "sites": [["Ca", "4e", 0, 0.25, 0.0361], ["Ca", "8g", 0.25, 0.5184, 0.25], ["Si", "4e", 0, 0.25, 0.501], ["O", "4a", 0, 0, 0]], "relaxed_in": "r²SCAN", "starting_structure": "a calculated one from the Materials Project"}, "values": {"host_band_gap_eV": 0.59, "stable_charges": [0], "transition_levels": [], "formation_energy_with_fermi_level_at_valence_band_top_eV": {"+2": 2.83, "0": 1.92, "-1": 2.91}, "formation_energy_with_fermi_level_in_mid_gap_eV": 1.92, "growth_for_these_energies": {"favours_the_defect": "most", "chemical_potentials_from_elements_at_0_K_eV": {"V": -0.28, "Ca": -0.29}, "in_equilibrium_with": ["solid CaO from the Materials Project", "solid V₃Si from the Materials Project", "solid V₅Si₃ from the Materials Project"]}, "unpaired_electrons": {"0": 3}}, "ground_state": {"method": "r²SCAN", "program": "our DFT code", "energy_above_hull_meV_per_atom": 0, "magnetic_order": "none"}, "notes_on_the_results": {"notes": ["Charges from +3 to −1 were calculated, in a supercell of 60 atoms whose images lie 11.5 Å apart. There, at one mean-value k-point, away from Γ, VASP relaxed 25 defect structures with PBEsol, and then, with r²SCAN, the best at each charge that the defect held. A relaxation stops, often at its first step in the second functional, once it is predicted to gain under 4 meV more in the first or 8 meV in the second, and that gain is counted. One that runs out of steps may have up to 50 meV left. The size correction (after Kumagai and Oba) uses a static permittivity of 28 to 32 by axis, from our DFT code's perturbation theory with r²SCAN. That functional gives this crystal a direct gap of only 0.30 eV, so the permittivity is a rough one, from a coarse k-mesh that avoids the points of high symmetry. Of two sites it is on the one that is lowest at a charge of +3, by 0.02 eV in PBEsol. Its other charges were started only there, and on another site its levels may differ.", "Aligned by the mean electrostatic potential, HSE06's valence-band top lies 0.17 eV below r²SCAN's, and its conduction-band bottom 0.11 eV above r²SCAN's, whose gap is 0.30 eV with the supercell's settings. Unless it is said below, a deep level stays put while those edges move, so its depth changes by that edge's shift.", "The defect is neutral at every Fermi level, with no level in the gap. No positive state was found to be stable in the gap (though the crossing (+2/0) lies only 0.46 eV inside the valence band). No negative state was found to be stable in the gap (though the crossing (0/−1) lies only 0.41 eV inside the conduction band).", "At a charge of 0, with three unpaired electrons and 94% of the atoms' spin on one V, it has 2 O at 2.23 Å and 2 Si at 3.06 to 3.12 Å, where Ca had 2 O at 2.36 Å and 2 Si at 3.20 Å.", "With the Fermi level at the valence-band top, the formation energy is 3.69 eV at a charge of +3. By these runs that charge is never stable, and in a larger cell the defect may not keep it.", "At a charge of +2 and −1, where it isn't stable, the last carriers may be the band's own, which only so small a cell holds near the defect. Places off the site weren't searched at a charge of +3, and so small an ion may lie lower at one. Only the nearest neighbours are listed, so longer bonds may be left out.", "The remaining notes are on the crystal's structure and ground state.", "In r²SCAN, a gap as narrow as this crystal's is often half the real one, or less."]}, "run_times": {"this_property": ["Our DFT code, r²SCAN single point (10 atoms, 48 k-points): 4 s on 4 vCPUs (AMD EPYC).", "Our DFT code, HSE06 single point (10 atoms, 4×4×4 k-mesh): 19 s on 16 vCPUs (AMD EPYC).", "Our DFT code, r²SCAN single point with band energies (10 atoms, 108 k-points, bands at 4 k-points): 10 s on 4 vCPUs (AMD EPYC).", "Our DFT code, r²SCAN DFPT permittivity and Born charges with their ground state (10 atoms, 48 k-points): 64 s on 16 vCPUs (AMD EPYC).", "Our DFT code, r²SCAN DFPT Γ-point phonons with their ground state (10 atoms, 48 k-points): 5.3 min on 16 vCPUs (AMD EPYC).", "pydefect, finite-size charge corrections, 25 runs: 1 to 3 s each on 4 vCPUs (AMD EPYC), summing to 55 s.", "Its runs, timed or not, include those on the perfect crystal, and any on an element, but not those behind its hull of competing phases."]}}